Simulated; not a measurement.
{"formula": "Li2SiO3", "space_group": "Cmc2_1", "property": "relaxed structure and ground state", "method": {"name": "PBE", "program": "VASP 6.6.1", "in_general": "The crystal is relaxed with density functional theory in VASP, a plane-wave PAW code, using PBE, a GGA functional, with spin. DFT starts from a learned potential's guess (PET-MAD or PET-OMat) where that lies near the starting structure, and from the starting structure too where the guess goes far. A few collinear magnetic orders are tried wherever a moment survives, and the relaxation keeps the starting symmetry unless such an order lowers it. All this is at 0 K, for perfectly ordered crystals, without zero-point energy, spin–orbit coupling, a Hubbard U or long-range dispersion forces. VASP gives the energies, forces and stresses, and our own optimiser moves the atoms and the cell, with the stress corrected for the finite cutoff."}, "structure": {"cell": {"a": 9.454, "b": 5.437, "c": 4.729}, "sites": [["Li", "8b", 0.1743, 0.1548, 0], ["Si", "4a", 0, 0.3288, 0.4919], ["O", "4a", 0, 0.3854, 0.8452], ["O", "8b", 0.1451, 0.1907, 0.4106]], "relaxed_in": "PBE", "starting_structure": "a measured one from the Crystallography Open Database", "before_relaxation": {"space_group": "Cmc2_1", "cell": {"a": 9.394, "b": 5.404, "c": 4.649}, "sites": [["Li", "8b", 0.1737, 0.1551, 0], ["Si", "4a", 0, 0.3297, 0.4936], ["O", "4a", 0, 0.3857, 0.8485], ["O", "8b", 0.1446, 0.1923, 0.4132]]}}, "values": {"volume_Å3_per_atom": 10.13, "density_g_per_cm3": 2.46, "formation_energy_eV_per_atom": -2.531, "band_gap_eV": 5.16, "least_direct_gap_eV": 5.45, "magnetic_order": "none"}, "measured": ["Measured at 298 K: a = 9.394 Å, b = 5.404 Å and c = 4.649 Å (Arima et al., Journal of the Ceramic Society of Japan, 2023; COD 1572506). The relaxed volume is 3.0% larger. In the measured cell, the relaxed fractional coordinates put every atom within 0.02 Å of its measured place."], "notes_on_the_results": {"notes": ["Relaxed Li₂SiO₃: space group Cmc2_1, 12 atoms in the primitive cell, 10.13 Å³ per atom, 2.46 g/cm³", "Neighbours: Li has 4 O (2 at 1.95, 1 at 1.97 and 1 at 2.20 Å) [LiO₄ tetrahedron, uneven bonds, angles 100 to 120°; 1 more O at 2.81 Å]. Si has 4 O (2 at 1.61 and 2 at 1.70 Å) [SiO₄ tetrahedron, angles 104 to 117°]. O1 has 2 Si at 1.70 Å (125° apart) and 2 Li at 2.20 Å. O2 has 1 Si at 1.61 Å and 3 Li (2 at 1.95 and 1 at 1.97 Å). The shortest Li–Li distance is 2.90 Å, Li–Si 3.00 Å and Si–Si 3.01 Å.", "Formation energy: −2.531 eV per atom, from bcc Li (space group Im-3m), Si (space group Fd-3m) and O₂ molecules.", "Magnetism: no moments survive from a start with parallel spins.", "Band gap (PBE): 5.16 eV, indirect, from the zone-boundary point k = (0, 0, 0.5) to Γ. The least direct gap is 5.45 eV, at Γ. Here k is in the reciprocal axes of the conventional cell."]}, "run_times": {"this_calculation": ["VASP, PBE single point, 2 runs (12 atoms): 18 s (48 k-points, spin-polarised, light settings) and 20 s (160 k-points) on 16 vCPUs.", "The learned potential PET-OMat, finite-difference Hessian to precondition DFT's relaxation (12 atoms): 12 s on 4 vCPUs (AMD EPYC).", "VASP, PBE relaxation (12 atoms, 48 k-points, 3 steps): 27 s on 16 vCPUs (AMD EPYC).", "VASP, PBE single point with band energies (12 atoms, 96 k-points, bands at 104 k-points): 30 s on 16 vCPUs (AMD EPYC).", "Together these used 26 vCPU-minutes."]}}